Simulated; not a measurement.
{"property": "adsorption energy", "adsorbate": "O2", "adsorbate_name": "oxygen", "adsorbate_formula": "O2", "surface": "bare NiSi(010), in the setting Pnma, whose b is the shortest axis", "series": ["Adsorption of light diatomic gases on bare NiSi(010), in the setting Pnma, whose b is the shortest axis, changing the molecule", "Adsorption of oxidants on bare NiSi(010), in the setting Pnma, whose b is the shortest axis, changing the oxidant", "Adsorption of O2 on bare silicides and aluminides, changing the compound"], "definition": "The energy of the slab with one adsorbate, less those of the relaxed clean slab and the free adsorbate, so that a negative one means binding. It has no zero-point, thermal or spin–orbit term.", "method": "Plane-wave PAW DFT, with a dipole correction and Gaussian smearing of 0.2 eV, extrapolated to none. r²SCAN+rVV10 relaxed the slabs at a cutoff of 570 eV with a shifted 2×2 mesh, and their energies are single points with a shifted 3×3 mesh. rev-vdW-DF2, vdW-DF2 and RPBE each relaxed the lowest structure and its references again, with no search of its own (so a looser form may be lower in it) and with the slab scaled to its own lattice, at 510 eV (570 for vdW-DF2). The free adsorbate is in a box, at Γ with 0.01 eV of smearing. The DFT code's cutoffs are the middle of a smooth edge, and its single points have its search for lower electronic states. The slab's runs have no spin, and that with the adsorbate was tested for a magnetic state.", "slab": "The slab was cut from the bulk crystal, with 5 atomic layers. The lowest 2 are held at the bulk's places. Its cell has 40 Ni and 40 Si, and one adsorbate on one side, which is 0.89 per nm².", "search": "The learned potential PET-MAD with D3 and another learned potential proposed poses from 208 starts and 24 further moves. DFT took a few steps in 12 trials, and went on to relax 6. The search was for the whole molecule, and didn't look for its reactions, whose products may lie much lower. Starts were put in contact, so a barrier may lie between the gas and a structure here.", "known_errors": "This sort of face wasn't checked against measurements. On others r²SCAN+rVV10 mostly bound small adsorbates too strongly, with mean errors of 23% for atoms, radicals and CO on bare metals, 31% for other molecules there and 41% on bare conducting compounds. Against the RPA on its own structures, on Cu, Ru, Mo and TiN, r²SCAN+rVV10 bound molecules more strongly by 0.42 eV on average (44%, in 38 cases), and atoms and radicals by 0.45 eV (12%, in 17). rev-vdW-DF2 did so by 21% and 13%. In 70 random cases, two searches that were at least as thorough as this one differed by over 0.05 eV in five (by up to 1.2 eV, or about 50%), and in a sixth only one of them found a minimum with the molecule whole. So a lower structure is missed in a few per cent or more. In 25 cases, 1.3 to 2 times the area moved the energy by 0.02 eV on average (1%), and 0.19 at most. On ten metallic faces two more held layers moved CO's and O's energies by 0.06 eV on average (2%), and by 0.13 at most.", "notes": ["This five-layer slab takes a (1×2) distortion of up to 0.5 Å, which is calculated and not a measured one, and an adsorbate can change it.", "The energies here count from a higher, metastable form."], "doubts": ["Some of these results are doubtful; see the notes after them."], "adsorption_energy_eV": {"r²SCAN+rVV10": -3.37, "rev-vdW-DF2": null, "vdW-DF2": null, "RPBE": null}, "why_null": {"rev-vdW-DF2": "It didn't keep this form in that functional. It is split into O (bonded to the surface's Ni and Si) and O (bonded to the surface's Si). Within the adsorbate 1 O–O bond opened. Within the slab 1 Ni–Si bond opened.", "vdW-DF2": "It didn't keep this form in that functional. It is split into O (bonded to the surface's Ni and Si) and O (bonded to the surface's Si). Within the adsorbate 1 O–O bond opened. Within the slab 2 Ni–Si bonds opened and 2 Si–Si bonds formed.", "RPBE": "It didn't keep this form in that functional. It is split into 2 × O (bonded to the surface's Si). Within the adsorbate 1 O–O bond opened."}, "lower_product_from_another_start": {"about": "So in r²SCAN+rVV10 the whole adsorbate is at best metastable. The barrier to this wasn't calculated and may be high, and other products may lie lower.", "binding": "It is split into 2 × O (bonded to the surface's Si). Within the adsorbate 1 O–O bond opened. Within the slab 4 Ni–Si bonds opened.", "energy_from_the_same_zero_eV": {"r²SCAN+rVV10": -7.51, "rev-vdW-DF2": null, "vdW-DF2": -7.59, "RPBE": -6.32}, "why_null": {"rev-vdW-DF2": "In that functional the slab distorted far from the adsorbate, so its energy isn't that of binding alone."}}, "log10_of_the_desorption_rate_per_s": {"about": "Only an estimate, which takes the binding energy for the barrier. Its prefactor of 1e15 per second is assumed, and could be off by two or three powers of ten. Each 0.1 eV of error in the energy is about another, and r²SCAN+rVV10 mostly binds too strongly, so the true rate is probably higher. A reaction may come first.", "150 °C": {"r²SCAN+rVV10": -25}, "300 °C": {"r²SCAN+rVV10": -15}}, "in_r²SCAN+rVV10": {"geometry": {"about": "A bond here is a distance within 0.4 Å of the sum of two covalent radii, or 0.3 Å with H.", "binding": "2 of its O are each bonded to 1 Si of the surface.", "bonds_to_the_surface": {"adsorbate O to surface Si": {"ang": [1.69, 1.7], "bond_index_ICOBI": [0.76, 0.75]}}, "height_of_its_lowest_O_over_the_outermost_Ni_and_Si_ang": 1.54, "its_most_changed_bonds_free_and_adsorbed_ang": {"O–O": [[1.205, 1.491]]}, "largest_move_in_the_slab_but_for_H_ang": {"Si": 0.31}, "shortest_distance_to_its_periodic_images_ang": 9.39}, "parts_of_the_energy_eV": {"straining_the_slab": 0.27, "straining_the_adsorbate": 1.75, "joining_the_two_in_those_shapes": -5.39}, "rVV10's_term_within_the_whole_eV": -0.15, "bader_charges_e": {"net_on_the_adsorbate's_atoms": -1.68, "at_its_closest_bonds_before_and_after": {"adsorbate O": [0.0, -0.85], "surface Si": [0.27, 1.06]}}, "dipole_of_the_free_adsorbate_debye": 0.0, "work_function_clean_and_covered_eV": [4.81, 5.25], "moments_muB": {"free_adsorbate": 2.0, "clean_slab": 0.0, "slab_with_the_adsorbate": 0.0, "of_which_on_the_adsorbate_by_hirshfeld": 0.0}, "vibrations": {"about": "Harmonic and unscaled. The slab is fixed but for atoms bonded to the adsorbate (unless 6.5 or more times as heavy as their partner), so some modes are partly the slab's. The zero-point change is with all of it fixed. The adsorbed list has only modes with over 12% of their kinetic energy on the adsorbate. Modes against the surface are rough, and those under 100 cm⁻¹ aren't listed.", "free_per_cm": [1627], "adsorbed_per_cm": [732, 712, 584, 413, 263, 215, 179, 135], "change_of_zero_point_energy_on_adsorption_eV": 0.04}, "other_relaxed_structures": [{"binding": "2 of its O are each bonded to 1 Si of the surface. Within the slab 4 Ni–Si bonds opened.", "closest_bonds": ["adsorbate O to surface Si, 1.70 Å", "adsorbate O to surface Si, 1.71 Å"], "energy_from_the_same_zero_eV": -3.3}, {"binding": "1 of its O is bonded to 1 Si of the surface; 1 of its O is bonded to 2 Ni of the surface. Within the slab 5 Ni–Si bonds opened.", "closest_bonds": ["adsorbate O to surface Si, 1.66 Å", "adsorbate O to surface Ni, 1.88 Å"], "energy_from_the_same_zero_eV": -2.53}], "structure": {"about": "In Å, from the slab's nearest atom, with z along the outward normal.", "cell_ang": [[10.179, 0.0, 0.0], [0.0, 11.095, 0.0], [0.0, 0.0, 24.0]], "adsorbate": ["O 1.64 1.72 1.45", "O 0.77 0.51 1.42"], "nearest_atoms_of_the_slab": ["Si 0.00 0.00 0.00", "Si 2.24 2.25 -0.05", "Ni 0.64 3.85 -0.14", "Ni 0.70 -2.25 -0.22", "Ni 0.82 1.43 -1.67", "Si 1.70 -0.78 -1.64", "Ni 3.21 4.35 -0.23", "Ni 3.23 -1.49 -0.16", "Ni -1.77 -1.44 -0.15", "Ni 3.33 0.80 -1.56", "Ni -1.69 0.84 -1.51"]}}, "orbital_levels_from_the_vacuum_eV": {"about": "An empty level within 1.2 eV of the vacuum is left out.", "r²SCAN+rVV10": {"free_adsorbate": {"highest_filled": -7.38, "lowest_empty": -3.94}}}, "notes_on_the_results": {"doubts": ["In vdW-DF2 the lower product moved an atom of the slab by 1.4 Å, against 0.6 in r²SCAN+rVV10, and opened 3 bonds in all, against 5, so that value may be for another structure."]}, "runs_below": "They are those on the slab with its adsorbate, and any that ran out of memory. The references' had like inputs, and are left out with their warnings. The first steps were stopped after six on purpose, which the DFT code can call a failure.", "run_times": ["relaxations with a learned potential, and not DFT (82 atoms): 20 s on one shared H100.", "search for poses with the learned potential PET-MAD-S 1.6.0 and D3 (82 atoms): 425 s on 16 vCPUs (AMD EPYC).", "r²SCAN+rVV10 first steps from several poses in the DFT code, 4 runs (82 atoms): 682 to 1,400 s each on 8 vCPUs (AMD EPYC).", "r²SCAN+rVV10 relaxation, 3 runs (82 atoms): 216 to 608 s each on 8 vCPUs (AMD EPYC).", "r²SCAN+rVV10 forces at displaced structures, for vibrations, in the DFT code (82 atoms): 1,693 s on 8 vCPUs (AMD EPYC).", "r²SCAN+rVV10 single point (82 atoms): 752 s on 16 vCPUs (AMD EPYC).", "r²SCAN+rVV10 single point, 3 runs (82 atoms): 339 to 361 s each on 8 vCPUs (AMD EPYC).", "rev-vdW-DF2 relaxation, 2 runs (82 atoms): 354 to 459 s each on 8 vCPUs (AMD EPYC, Intel Xeon).", "rev-vdW-DF2 single point, 2 runs (82 atoms): 87 to 94 s each on 8 vCPUs (AMD EPYC).", "vdW-DF2 relaxation, 2 runs (82 atoms): 293 to 939 s each on 8 vCPUs (AMD EPYC).", "vdW-DF2 single point, 2 runs (82 atoms): 102 to 105 s each on 8 vCPUs (AMD EPYC).", "RPBE relaxation, 2 runs (82 atoms): 149 to 243 s each on 8 vCPUs (AMD EPYC).", "RPBE single point, 2 runs (82 atoms): 88 to 107 s each on 8 vCPUs (AMD EPYC)."]}